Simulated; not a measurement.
{"formula": "SrCuGaF6", "space_group": "C2", "property": "electric field gradients and quadrupole couplings", "method": {"name": "r²SCAN", "program": "dft", "known_error": "In our tests on 74 crystals, 83 quadrupole couplings of various elements lay typically 10% from the measured ones, and within 25% four times in five, though small ones can be far off."}, "notes": ["The gradients are for atoms at rest. Vzz is the tensor's principal value of largest size. A coupling is the size of eQVzz/h, for the isotope's tabulated quadrupole moment Q (Stone, IAEA, INDC(NDS)-0833, 2021). A site's number counts its element's sites in the structure's order.", "The remaining notes are on the crystal's structure and ground state.", "r²SCAN puts Cu's and Ag's filled d levels too high, so such a compound's gap is typically 1 to 2 eV too narrow, and can close."], "values": {"sites": {"Sr": {"Vzz_1e21_V_per_m2": -1.54, "asymmetry": 0.46, "isotope": "87Sr", "quadrupole_coupling_size_MHz": 11.4, "highest_NQR_line_MHz": 1.86}, "Cu": {"Vzz_1e21_V_per_m2": -4.27, "asymmetry": 0.48, "Vzz_axis": "towards a neighbouring F", "isotope": "63Cu", "quadrupole_coupling_size_MHz": 22.7, "highest_NQR_line_MHz": 11.8}, "Ga": {"Vzz_1e21_V_per_m2": -2.14, "asymmetry": 0.17, "isotope": "69Ga", "quadrupole_coupling_size_MHz": 8.85, "highest_NQR_line_MHz": 4.45}, "F1": {"Vzz_1e21_V_per_m2": 8.51, "asymmetry": 0.43}, "F2": {"Vzz_1e21_V_per_m2": -7.63, "asymmetry": 0.71}, "F3": {"Vzz_1e21_V_per_m2": 8.33, "asymmetry": 0.31}}}, "structure": {"cell": {"a": 5.4, "b": 9.529, "c": 5.029, "beta": 92.37}, "sites": [["Sr", "2a", 0, 0, 0], ["Cu", "2b", 0, 0.3343, 0.5], ["Ga", "2b", 0, 0.673, 0.5], ["F", "4c", 0.1687, 0.5364, 0.3066], ["F", "4c", 0.1676, 0.8202, 0.3128], ["F", "4c", 0.24, 0.1802, 0.2406]], "relaxed_in": "r²SCAN", "starting_structure": "a calculated one from the Alexandria database"}, "ground_state": {"method": "r²SCAN", "program": "dft", "energy_above_hull_meV_per_atom": 119, "magnetic_order": "none"}, "notes_on_the_results": {"notes": ["By Löwdin's projections, Cu's d orbitals hold 9.88 electrons, and dxy + dx²−y² − (dxz + dyz)/2 − dz² is +0.09, with z along the axis of Vzz. These counts move charge from anions to cations, so they compare only between sites with like neighbours, and to about 0.03 electron. A positive imbalance makes Vzz more positive, but uneven p orbitals, which aren't counted, often outweigh it."]}, "run_times": {"this_property": ["r²SCAN single point with electric field gradients (9 atoms, 300 k-points): 25 s on 4 vCPUs (AMD EPYC).", "r²SCAN single point (9 atoms, 300 k-points): 33 s on 4 vCPUs (AMD EPYC).", "Together these used 3.9 vCPU-minutes."]}}